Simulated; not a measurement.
{"fragment": "CH3O", "formula": "CH3O", "covered_by": "Br*, 7 in the cell, or 6.2 a nm²", "face": "Mo(110)", "about": "Part of a network of reactions for the thermal atomic layer deposition of Mo on itself. The slab was cut from the crystal at rev-vdW-DF2's lattice (a = 3.149 Å), and is 6.7 Å thick, with its lowest 50% of atoms held. In rev-vdW-DF2's tests of this slab with Cl, CO and an adatom, a finer k-mesh than the energies' moved an energy of adsorption by up to 0.03 eV (1.5%), a wider cell (where the site was the same) by 0.02 eV (0.8%), and more held layers by 0.02 eV (0.9%), where the percentages are of those energies' mean size. ", "method": "Plane-wave PAW DFT in our DFT code. rev-vdW-DF2 made the structures and vibrations, from starts that learned potentials proposed, and r²SCAN+rVV10, optB88-vdW and RPBE are single points on those structures. optB88-vdW is close kin to rev-vdW-DF2, so their agreement shows little. RPBE has no dispersion, so it binds large fragments too weakly, to the slab and to each other. A star marks what is adsorbed. Energies are electronic, with no zero-point energy unless they say so. PET-MAD ran with D3 dispersion. The slab is Mo64, with its lowest 32 atoms held, in a cell of 1.12 nm² by 22.5 Å, with a dipole correction. Its k-mesh is 2×2 shifted for structures and 3×3 for energies, which are extrapolated from a Gaussian smearing of 0.2 eV. Each energy had a search for lower electronic states. rev-vdW-DF2's also tested for a magnet, and the other methods have spin only where it found one. In a bond or a structure the slab's atoms are marked (s) and the layer's (l), and z is from the slab's highest atom under the layer alone. Atoms count as bonded within 1.22 times the sum of their covalent radii plus 0.1 Å, and hollows of different stacking aren't told apart. Wavenumbers are with the slab held still, so by the reduced mass the stretch of a bond to one of its atoms is too low, by up to about half where that atom is much the lighter. The layer is held still too, so the stretch of a heavy atom's bond to one of its light atoms can be several times too low. The layer's copies are spectators, and whatever the equation names is added to them. Every structure has that same count, which stay whole on the slab but are arranged anew, and its energy is taken against the layer alone, as its own search arranged it, which needn't be the lowest way. What is added can squeeze the spectators into the rest of a small cell, which can cost more than on a wide face at this coverage. Only a metal atom that is added, bare or in a complex, may bond to spectators, and not if one of its ligands is their like. Any other bond to one counts as another species, and so as another step. Whether such a layer would form, or last at a process's temperature, isn't tested here.", "the_layer_alone_in_rev-vdW-DF2": {"copies_by_their_bonds": {"Br to 3 Mo": 6, "Br to 4 Mo": 1}}, "known_errors": ["Against 9 binding energies of H, O and small molecules on Ru, Rh and Ir, derived from measurements, the mean absolute error was 0.33 eV (29% of the mean size) in rev-vdW-DF2, 0.49 (43%) in r²SCAN+rVV10, 0.33 (29%) in optB88-vdW and 0.29 (25%) in RPBE. In rev-vdW-DF2, all of them were too strong. RPBE's error is mostly that of NH₃ and two alkanes, which it binds too weakly or not at all. In rev-vdW-DF2, 7 differences between them of over 0.2 eV (0.61 on average) were 25% off, and 100% had the right sign. So rev-vdW-DF2 missed our pass mark (0.2 eV and 25%, with differences under 50% off and 85% right in sign). Trends between faces are barely tested. No measured case had a halogen, a precursor or a large ligand, or was on Mo or a compound.", "That check is of clean faces. Among spectators only two values were checked, water's binding among O on Ru and CO's barrier to burning among O on Rh (with 0.44 of a layer, against the measured 0.5), and the mean absolute error was 0.18 eV (20% of the mean size) in rev-vdW-DF2, 0.33 (37%) in r²SCAN+rVV10, 0.18 (21%) in optB88-vdW and 0.27 (30%) in RPBE. These are too few for a pass.", "A lower arrangement may exist. A fragment that is no step's reactant has seldom had such a start.", "Of 161 random states and tops on covered faces, a search twice as long from another seed found one lower by over 0.1 eV for 29 (18%), by 1.12 eV at most, and only a higher one for 25. It found one for 1 of the 2 that had none.", "In 14 random cases with no spin in the narrower cells, VASP's r²SCAN+rVV10 gave the saddles' heights over their two ends within 0.008 eV of this program's on average (1.0% of their mean size), and 0.04 eV at worst."], "search": "The learned potential PET-MAD relaxed 72 starts, and then 32 changes to the lowest. Some were set aside, as it broke up (2 starts). Another learned potential relaxed the lowest again. DFT relaxed 3 of the proposed structures.", "reaction": "CH4(g) + H2O(g) → CH3O* + 1.5 H2(g)", "its_energy_eV": {"covered": {"rev-vdW-DF2": -0.35, "r²SCAN+rVV10": -0.36, "optB88-vdW": -0.5, "RPBE": 0.62, "range": "1.12 eV, 245% of their mean size (0.15 eV without RPBE)", "signs": "differ, but only by RPBE's"}, "clean": {"rev-vdW-DF2": -0.54, "r²SCAN+rVV10": -0.57, "optB88-vdW": -0.63, "RPBE": 0.31}}, "rise_from_the_clean_face_eV": {"rev-vdW-DF2": 0.18, "r²SCAN+rVV10": 0.21, "optB88-vdW": 0.14, "RPBE": 0.31, "range": "0.17 eV, 81% of their mean size (0.07 eV without RPBE)", "signs": "agree"}, "in_rev-vdW-DF2": {"bonded": "O to 3 Mo", "bonded_on_the_clean_face": "O to 3 Mo", "bonds_to_the_slab_Å": {"O5–Mo(s)": [2.13, 2.21, 2.21]}, "own_bonds_Å": {"C1–H2": 1.1, "C1–H3": 1.1, "C1–H4": 1.1, "C1–O5": 1.44}, "bader_charge_e": -0.6, "bader_charges_e": {"C1": 0.45, "H2": 0.03, "H3": 0.03, "H4": 0.03, "O5": -1.14}, "work_function_eV": {"the_layer_alone": 4.38, "with_it": 4.15}, "wavenumbers_cm-1": "124 148 172 285 318 359 962 1130 1132 1406 1426 1428 2930 3013 3017", "to_the_nearest_spectators_Å": ["H2–Br(l) 3.17", "H4–Br(l) 3.17", "H3–Br(l) 3.62"], "structure_Å": "C1 0.00 0.00 2.75; H2 -0.97 -0.42 3.05; H3 0.82 -0.57 3.20; H4 0.06 1.06 3.05; O5 0.12 -0.09 1.31; Mo(s) 1.68 0.74 -0.03; Mo(s) -0.14 -1.83 -0.03; Mo(s) -1.10 0.78 -0.20; Br(l) -3.90 -1.10 2.03; Br(l) -0.26 4.04 2.03; Br(l) 3.62 -2.56 2.05"}, "run_times": ["a search for a fragment's layers with the learned potential PET-MAD (78 atoms): 1,186 s on 16 vCPUs (AMD EPYC).", "anneals by molecular dynamics, and relaxations with a learned potential, and not DFT (71 atoms): 87 s on one shared H100.", "relaxations with a learned potential, and not DFT, 2 runs (71 to 76 atoms): 1 to 2 s each on one shared H100.", "rev-vdW-DF2 relaxation of a slab in our DFT code, 8 runs (71 to 76 atoms): 37 to 144 s each on 16 vCPUs (AMD EPYC, Intel Xeon).", "rev-vdW-DF2 single point on a slab in our DFT code, with a search for lower electronic states, 3 runs (71 to 76 atoms): 21 to 433 s each on 16 vCPUs (AMD EPYC, Intel Xeon).", "a search for a fragment's poses with the learned potential PET-MAD (69 atoms): 102 s on 16 vCPUs (AMD EPYC).", "a search for a fragment's poses among spectators with the learned potential PET-MAD (76 atoms): 238 s on 16 vCPUs (AMD EPYC).", "r²SCAN+rVV10 single point on a slab in our DFT code, with a search for lower electronic states, 2 runs (71 to 76 atoms): 116 to 138 s each on 16 vCPUs (AMD EPYC).", "optB88-vdW single point on a slab in our DFT code, with a search for lower electronic states, 2 runs (71 to 76 atoms): 43 to 50 s each on 16 vCPUs (AMD EPYC).", "RPBE single point on a slab in our DFT code, with a search for lower electronic states, 2 runs (71 to 76 atoms): 32 to 58 s each on 16 vCPUs (AMD EPYC).", "rev-vdW-DF2 force constants of an adsorbate by finite differences in our DFT code (76 atoms): 552 s on 16 vCPUs (Intel Xeon)."]}